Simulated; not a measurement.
{"material": "amorphous Ta₀.₉Sm₀.₁O₂.₄ on GaN", "family": "amorphous insulators on GaN and silicon carbide", "design": {"channel": "GaN", "host": "Ta", "guest": "Sm", "share": 0.1, "nitrogen": 0}, "what": "one periodic stack of amorphous Ta₀.₉Sm₀.₁O₂.₄ and GaN(0001), with two interfaces", "formula": "Ga120Sm3Ta27H18N120O81", "method": "Quenched from the melt with the learned potential PET-MAD, and partly relaxed in r²SCAN (our DFT code) with the channel's inner planes held. The barriers use this stack's line-up, HSE06 edges for the channel, and dielectric-dependent PBE0 edges for the vibrating glass. The channel is two mirrored halves, whose backs are capped with hydrogen and face each other across a gap.", "check_against_measurements": {"summary": "Barriers for holes were compared with 18 photoemission values from three groups, mostly of simple oxides on GaN. A change of insulator within one group's values was 0.63 eV off, against 1.03 eV for predicting no change, but among the metal oxides alone it was hardly better than predicting no change. Barriers for electrons failed the same check (1.6 eV off, no better than no change), and oxynitrides, the interface's own dipole and the other properties are unchecked.", "properties": {"barrier for holes": {"bar": "missed, with an error in a change of 0.63 eV, where 0.5 was allowed and predicting no change gives 1.03", "least_change_taken_as_resolved": "0.65 eV"}}, "failed": {"barrier for electrons": "an error in a change of 1.63 eV, against a bar of 0.50 and 1.60 for predicting no change"}}, "known_limit": "Against 12 measured cases on GaN and SiC, ten of this method's conduction edges were within about 0.8 eV, as often high as low. MgO's was about 3 eV too low, and that of an oxide of Al and Ti 1.5 eV too high. So a change in the barrier for electrons between insulators was no better than predicting none. Where our DFT code holds a lanthanide's 4f shell in the core, it uses pslibrary's PAW files with an added f projector. That projector was set by agreement with VASP, so a repeat in VASP isn't wholly independent.", "caveats": ["The learned potential treated Sm as Y. DFT has Sm with its 4f shell in the core, so the edges leave out any 4f levels.", "By our own rule, a cell is partly crystallised if its cations' strongest Bragg peak is over half a perfect crystal's. Glassy ones have 0.15 to 0.4 of it, and some lie between.", "The hybrid's gaps of these glasses can miss those of real films by about 2 eV either way. Silica's is 9.9 eV against a measured 8.9 (Afanas'ev and Stesmans, 2000), and MgO's barriers on GaN are 2.3 eV for holes and 0.1 for electrons, against a measured 1.2 and 2.8 (Supardan and colleagues, 2019)."], "against_photoemission": "This very pair wasn't compared. In the check's Ta₂O₅ on GaN, the insulator's conduction edge over the channel's valence edge is 0.78 eV above one group's measured value, and the barrier for holes is 0.44 eV above one group's measured value. This design may miss by another amount.", "quench_ps": 13.8, "partly_crystallised": false, "strongest_bragg_peak_of_the_cations": 0.402, "barriers_ev": {"electrons": 1.469, "holes": 1.049}, "r2scan_gap_at_one_k_point_ev": 2.409, "largest_force_left_ev_angstrom": 0.088, "structure_from_learned_potential": {"lattice_angstrom": [[9.567, 5.524, 0.0], [-9.567, 5.524, 0.0], [0.0, 0.0, 45.701]], "sites_fractional": [["Ga", 0.0036, 0.5035, 0.6124], ["Ga", 0.1772, 0.8376, 0.6135], ["Ga", 0.0026, 0.0017, 0.6122], ["Ga", 0.1657, 0.3348, 0.6103], ["Ga", 0.3358, 0.6663, 0.6149], ["Ga", 0.3338, 0.1685, 0.6141], ["Ga", 0.5013, 0.5029, 0.615], ["Ga", 0.6735, 0.8406, 0.6151], ["Ga", 0.5063, 0.0042, 0.6146], ["Ga", 0.6683, 0.3354, 0.6131], ["Ga", 0.8374, 0.671, 0.6136], ["Ga", 0.8365, 0.1691, 0.6128], ["N", 0.1711, 0.6676, 0.5997], ["N", 0.3417, 0.0081, 0.5998], ["N", 0.1685, 0.1676, 0.5989], ["N", 0.3364, 0.5029, 0.5995], ["N", 0.5033, 0.8352, 0.6008], ["N", 0.5018, 0.3364, 0.6006], ["N", 0.6687, 0.6697, 0.6013], ["N", 0.837, 0.0035, 0.5986], ["N", 0.6687, 0.17, 0.5998], ["N", 0.8349, 0.5033, 0.5997], ["N", 0.0067, 0.8332, 0.6], ["N", 0.9999, 0.3364, 0.599], ["Ga", 0.1677, 0.6671, 0.5571], ["Ga", 0.335, 0.0017, 0.5572], ["Ga", 0.1669, 0.1662, 0.5566], ["Ga", 0.3346, 0.5016, 0.557], ["Ga", 0.5005, 0.8336, 0.5578], ["Ga", 0.4999, 0.3336, 0.5575], ["Ga", 0.6665, 0.667, 0.5578], ["Ga", 0.8333, 0.0, 0.5567], ["Ga", 0.6665, 0.1667, 0.5571], ["Ga", 0.8333, 0.5005, 0.557], ["Ga", 0.001, 0.8329, 0.5571], ["Ga", 0.9995, 0.3336, 0.5564], ["N", 0.0, 0.5, 0.5431], ["N", 0.1667, 0.8333, 0.5431], ["N", 0.0, 0.0, 0.5431], ["N", 0.1667, 0.3333, 0.5431], ["N", 0.3333, 0.6667, 0.5431], ["N", 0.3333, 0.1667, 0.5431], ["N", 0.5, 0.5, 0.5431], ["N", 0.6667, 0.8333, 0.5431], ["N", 0.5, 0.0, 0.5431], ["N", 0.6667, 0.3333, 0.5431], ["N", 0.8333, 0.6667, 0.5431], ["N", 0.8333, 0.1667, 0.5431], ["Ga", 0.0, 0.5, 0.5003], ["Ga", 0.1667, 0.8333, 0.5003], ["Ga", 0.0, 0.0, 0.5003], ["Ga", 0.1667, 0.3333, 0.5003], ["Ga", 0.3333, 0.6667, 0.5003], ["Ga", 0.3333, 0.1667, 0.5003], ["Ga", 0.5, 0.5, 0.5003], ["Ga", 0.6667, 0.8333, 0.5003], ["Ga", 0.5, 0.0, 0.5003], ["Ga", 0.6667, 0.3333, 0.5003], ["Ga", 0.8333, 0.6667, 0.5003], ["Ga", 0.8333, 0.1667, 0.5003], ["N", 0.1667, 0.6667, 0.4863], ["N", 0.3333, 1.0, 0.4863], ["N", 0.1667, 0.1667, 0.4863], ["N", 0.3333, 0.5, 0.4863], ["N", 0.5, 0.8333, 0.4863], ["N", 0.5, 0.3333, 0.4863], ["N", 0.6667, 0.6667, 0.4863], ["N", 0.8333, 1.0, 0.4863], ["N", 0.6667, 0.1667, 0.4863], ["N", 0.8333, 0.5, 0.4863], ["N", 0.0, 0.8333, 0.4863], ["N", 1.0, 0.3333, 0.4863], ["Ga", 0.1667, 0.6667, 0.4434], ["Ga", 0.3333, 1.0, 0.4434], ["Ga", 0.1667, 0.1667, 0.4434], ["Ga", 0.3333, 0.5, 0.4434], ["Ga", 0.5, 0.8333, 0.4434], ["Ga", 0.5, 0.3333, 0.4434], ["Ga", 0.6667, 0.6667, 0.4434], ["Ga", 0.8333, 1.0, 0.4434], ["Ga", 0.6667, 0.1667, 0.4434], ["Ga", 0.8333, 0.5, 0.4434], ["Ga", 0.0, 0.8333, 0.4434], ["Ga", 1.0, 0.3333, 0.4434], ["N", 0.0, 0.5, 0.4294], ["N", 0.1667, 0.8333, 0.4294], ["N", 0.0, 0.0, 0.4294], ["N", 0.1667, 0.3333, 0.4294], ["N", 0.3333, 0.6667, 0.4294], ["N", 0.3333, 0.1667, 0.4294], ["N", 0.5, 0.5, 0.4294], ["N", 0.6667, 0.8333, 0.4294], ["N", 0.5, 0.0, 0.4294], ["N", 0.6667, 0.3333, 0.4294], ["N", 0.8333, 0.6667, 0.4294], ["N", 0.8333, 0.1667, 0.4294], ["Ga", 0.0, 0.5, 0.3866], ["Ga", 0.1667, 0.8333, 0.3866], ["Ga", 0.0, 0.0, 0.3866], ["Ga", 0.1667, 0.3333, 0.3866], ["Ga", 0.3333, 0.6667, 0.3866], ["Ga", 0.3333, 0.1667, 0.3866], ["Ga", 0.5, 0.5, 0.3866], ["Ga", 0.6667, 0.8333, 0.3866], ["Ga", 0.5, 0.0, 0.3866], ["Ga", 0.6667, 0.3333, 0.3866], ["Ga", 0.8333, 0.6667, 0.3866], ["Ga", 0.8333, 0.1667, 0.3866], ["N", 0.1667, 0.6667, 0.3726], ["N", 0.3333, 1.0, 0.3726], ["N", 0.1667, 0.1667, 0.3726], ["N", 0.3333, 0.5, 0.3726], ["N", 0.5, 0.8333, 0.3726], ["N", 0.5, 0.3333, 0.3726], ["N", 0.6667, 0.6667, 0.3726], ["N", 0.8333, 1.0, 0.3726], ["N", 0.6667, 0.1667, 0.3726], ["N", 0.8333, 0.5, 0.3726], ["N", 0.0, 0.8333, 0.3726], ["N", 1.0, 0.3333, 0.3726], ["H", 0.3333, 1.0, 0.3503], ["H", 0.1667, 0.1667, 0.3503], ["H", 0.3333, 0.5, 0.3503], ["H", 0.5, 0.8333, 0.3503], ["H", 0.6667, 0.6667, 0.3503], ["H", 0.6667, 0.1667, 0.3503], ["H", 0.8333, 0.5, 0.3503], ["H", 0.0, 0.8333, 0.3503], ["H", 1.0, 0.3333, 0.3503], ["Ga", 0.9983, 0.4981, 0.9974], ["Ga", 0.1649, 0.8306, 0.001], ["Ga", 0.9976, 0.9993, 0.0014], ["Ga", 0.168, 0.3358, 0.0002], ["Ga", 0.3337, 0.6672, 0.0009], ["Ga", 0.3314, 0.1641, 0.0036], ["Ga", 0.4975, 0.498, 0.0017], ["Ga", 0.6654, 0.8364, 0.0025], ["Ga", 0.4983, 0.9981, 0.9995], ["Ga", 0.6665, 0.3317, 0.0007], ["Ga", 0.825, 0.6656, 0.9993], ["Ga", 0.8346, 0.168, 0.9985], ["N", 0.1613, 0.6634, 0.014], ["N", 0.3319, 0.9971, 0.0145], ["N", 0.1644, 0.1667, 0.0147], ["N", 0.3332, 0.4997, 0.0149], ["N", 0.4991, 0.8361, 0.015], ["N", 0.5, 0.3307, 0.015], ["N", 0.662, 0.6662, 0.0149], ["N", 0.8353, 0.0047, 0.0147], ["N", 0.666, 0.1648, 0.0133], ["N", 0.8333, 0.5018, 0.013], ["N", 0.9951, 0.8292, 0.0136], ["N", 0.0012, 0.3349, 0.0133], ["Ga", 0.1652, 0.6653, 0.0565], ["Ga", 0.3336, 0.9989, 0.0572], ["Ga", 0.1659, 0.167, 0.0573], ["Ga", 0.3333, 0.5, 0.0571], ["Ga", 0.4996, 0.8338, 0.0572], ["Ga", 0.5007, 0.3334, 0.0575], ["Ga", 0.6665, 0.6666, 0.0573], ["Ga", 0.834, 0.0017, 0.057], ["Ga", 0.6668, 0.1662, 0.0563], ["Ga", 0.8343, 0.5008, 0.0561], ["Ga", 0.9992, 0.8323, 0.0566], ["Ga", 0.0002, 0.3339, 0.0561], ["N", 0.0, 0.5, 0.0708], ["N", 0.1667, 0.8333, 0.0708], ["N", 0.0, 0.0, 0.0708], ["N", 0.1667, 0.3333, 0.0708], ["N", 0.3333, 0.6667, 0.0708], ["N", 0.3333, 0.1667, 0.0708], ["N", 0.5, 0.5, 0.0708], ["N", 0.6667, 0.8333, 0.0708], ["N", 0.5, 0.0, 0.0708], ["N", 0.6667, 0.3333, 0.0708], ["N", 0.8333, 0.6667, 0.0708], ["N", 0.8333, 0.1667, 0.0708], ["Ga", 0.0, 0.5, 0.1137], ["Ga", 0.1667, 0.8333, 0.1137], ["Ga", 0.0, 0.0, 0.1137], ["Ga", 0.1667, 0.3333, 0.1137], ["Ga", 0.3333, 0.6667, 0.1137], ["Ga", 0.3333, 0.1667, 0.1137], ["Ga", 0.5, 0.5, 0.1137], ["Ga", 0.6667, 0.8333, 0.1137], ["Ga", 0.5, 0.0, 0.1137], ["Ga", 0.6667, 0.3333, 0.1137], ["Ga", 0.8333, 0.6667, 0.1137], ["Ga", 0.8333, 0.1667, 0.1137], ["N", 0.1667, 0.6667, 0.1277], ["N", 0.3333, 1.0, 0.1277], ["N", 0.1667, 0.1667, 0.1277], ["N", 0.3333, 0.5, 0.1277], ["N", 0.5, 0.8333, 0.1277], ["N", 0.5, 0.3333, 0.1277], ["N", 0.6667, 0.6667, 0.1277], ["N", 0.8333, 1.0, 0.1277], ["N", 0.6667, 0.1667, 0.1277], ["N", 0.8333, 0.5, 0.1277], ["N", 0.0, 0.8333, 0.1277], ["N", 1.0, 0.3333, 0.1277], ["Ga", 0.1667, 0.6667, 0.1705], ["Ga", 0.3333, 1.0, 0.1705], ["Ga", 0.1667, 0.1667, 0.1705], ["Ga", 0.3333, 0.5, 0.1705], ["Ga", 0.5, 0.8333, 0.1705], ["Ga", 0.5, 0.3333, 0.1705], ["Ga", 0.6667, 0.6667, 0.1705], ["Ga", 0.8333, 1.0, 0.1705], ["Ga", 0.6667, 0.1667, 0.1705], ["Ga", 0.8333, 0.5, 0.1705], ["Ga", 0.0, 0.8333, 0.1705], ["Ga", 1.0, 0.3333, 0.1705], ["N", 0.0, 0.5, 0.1845], ["N", 0.1667, 0.8333, 0.1845], ["N", 0.0, 0.0, 0.1845], ["N", 0.1667, 0.3333, 0.1845], ["N", 0.3333, 0.6667, 0.1845], ["N", 0.3333, 0.1667, 0.1845], ["N", 0.5, 0.5, 0.1845], ["N", 0.6667, 0.8333, 0.1845], ["N", 0.5, 0.0, 0.1845], ["N", 0.6667, 0.3333, 0.1845], ["N", 0.8333, 0.6667, 0.1845], ["N", 0.8333, 0.1667, 0.1845], ["Ga", 0.0, 0.5, 0.2273], ["Ga", 0.1667, 0.8333, 0.2273], ["Ga", 0.0, 0.0, 0.2273], ["Ga", 0.1667, 0.3333, 0.2273], ["Ga", 0.3333, 0.6667, 0.2273], ["Ga", 0.3333, 0.1667, 0.2273], ["Ga", 0.5, 0.5, 0.2273], ["Ga", 0.6667, 0.8333, 0.2273], ["Ga", 0.5, 0.0, 0.2273], ["Ga", 0.6667, 0.3333, 0.2273], ["Ga", 0.8333, 0.6667, 0.2273], ["Ga", 0.8333, 0.1667, 0.2273], ["N", 0.1667, 0.6667, 0.2413], ["N", 0.3333, 1.0, 0.2413], ["N", 0.1667, 0.1667, 0.2413], ["N", 0.3333, 0.5, 0.2413], ["N", 0.5, 0.8333, 0.2413], ["N", 0.5, 0.3333, 0.2413], ["N", 0.6667, 0.6667, 0.2413], ["N", 0.8333, 1.0, 0.2413], ["N", 0.6667, 0.1667, 0.2413], ["N", 0.8333, 0.5, 0.2413], ["N", 0.0, 0.8333, 0.2413], ["N", 1.0, 0.3333, 0.2413], ["H", 0.3333, 1.0, 0.2636], ["H", 0.1667, 0.1667, 0.2636], ["H", 0.3333, 0.5, 0.2636], ["H", 0.5, 0.8333, 0.2636], ["H", 0.6667, 0.6667, 0.2636], ["H", 0.6667, 0.1667, 0.2636], ["H", 0.8333, 0.5, 0.2636], ["H", 0.0, 0.8333, 0.2636], ["H", 1.0, 0.3333, 0.2636], ["O", 0.457, 0.0912, 0.8605], ["O", 0.7062, 0.2764, 0.8228], ["O", 0.0058, 0.8355, 0.699], ["O", 0.9917, 0.9714, 0.6512], ["Ta", 0.7259, 0.7913, 0.9308], ["O", 0.8925, 0.4175, 0.7768], ["O", 0.4729, 0.2456, 0.7988], ["O", 0.9986, 0.4609, 0.8364], ["Ta", 0.6608, 0.4769, 0.9348], ["Ta", 0.8392, 0.5023, 0.672], ["Ta", 0.4554, 0.7042, 0.8792], ["O", 0.1999, 0.1532, 0.9128], ["O", 0.1509, 0.6755, 0.7465], ["Sm", 0.8524, 0.9519, 0.8589], ["Ta", 0.8563, 0.4646, 0.815], ["O", 0.5721, 0.5709, 0.7497], ["O", 0.3534, 0.2981, 0.7589], ["O", 0.2006, 0.8957, 0.8547], ["O", 0.712, 0.8695, 0.6544], ["O", 0.2205, 0.4692, 0.7734], ["O", 0.8228, 0.164, 0.6525], ["O", 0.4608, 0.478, 0.8051], ["O", 0.429, 0.8479, 0.9059], ["O", 0.8062, 0.4652, 0.9133], ["Ta", 0.8625, 0.8586, 0.6795], ["O", 0.0889, 0.0588, 0.8623], ["O", 0.8251, 0.9383, 0.9067], ["O", 0.492, 0.0131, 0.9588], ["O", 0.4555, 0.5454, 0.8633], ["O", 0.3174, 0.0204, 0.9114], ["O", 0.2546, 0.5513, 0.9031], ["O", 0.6468, 0.3358, 0.7514], ["Ta", 0.1557, 0.3137, 0.7462], ["O", 0.551, 0.8673, 0.7017], ["O", 0.2611, 0.7374, 0.7998], ["O", 0.2505, 0.855, 0.6502], ["O", 0.7361, 0.6375, 0.9057], ["O", 0.2044, 0.3403, 0.9601], ["O", 0.9901, 0.5144, 0.653], ["Ta", 0.114, 0.8262, 0.7304], ["O", 0.2926, 0.6717, 0.8553], ["O", 0.4951, 0.8104, 0.7666], ["Ta", 0.8562, 0.3256, 0.9298], ["Ta", 0.2537, 0.0788, 0.8736], ["O", 0.7974, 0.94, 0.8101], ["O", 0.6758, 0.1704, 0.9119], ["O", 0.0536, 0.6292, 0.8858], ["O", 0.1644, 0.3322, 0.6507], ["O", 0.4925, 0.3595, 0.9143], ["O", 0.7954, 0.5067, 0.8541], ["O", 0.3723, 0.2647, 0.8616], ["O", 0.8537, 0.4604, 0.7108], ["O", 0.692, 0.7168, 0.7016], ["O", 0.1709, 0.844, 0.9598], ["Ta", 0.1311, 0.9647, 0.9366], ["O", 0.8514, 0.2041, 0.959], ["O", 0.344, 0.6712, 0.6559], ["O", 0.7451, 0.1308, 0.7655], ["Ta", 0.8857, 0.646, 0.8806], ["O", 0.6904, 0.8663, 0.9636], ["Sm", 0.86, 0.7748, 0.7906], ["Ta", 0.1289, 0.5077, 0.8697], ["O", 0.7701, 0.6553, 0.959], ["O", 0.9857, 0.6748, 0.8126], ["O", 0.0918, 0.1445, 0.764], ["O", 0.5699, 0.9896, 0.8129], ["O", 0.3191, 0.1851, 0.6547], ["O", 0.468, 0.4818, 0.6555], ["Ta", 0.6771, 0.9594, 0.7835], ["O", 0.2208, 0.9982, 0.7477], ["O", 0.3289, 0.6748, 0.9626], ["O", 0.4932, 0.4561, 0.9619], ["O", 0.9572, 0.7479, 0.7539], ["O", 0.2755, 0.8393, 0.707], ["Ta", 0.1695, 0.8309, 0.8165], ["O", 0.6848, 0.3509, 0.9599], ["O", 0.726, 0.5321, 0.7958], ["O", 0.8332, 0.6637, 0.6561], ["Ta", 0.5781, 0.7338, 0.7295], ["O", 0.2474, 0.3229, 0.7097], ["Ta", 0.345, 0.3885, 0.8375], ["O", 0.5345, 0.9968, 0.6562], ["Ta", 0.2909, 0.6608, 0.7643], ["O", 0.0073, 0.9818, 0.9612], ["O", 0.6137, 0.842, 0.8626], ["O", 0.6876, 0.3574, 0.6541], ["Ta", 0.8023, 0.3107, 0.7421], ["O", 0.993, 0.4908, 0.9562], ["Ta", 0.7158, 0.0413, 0.6819], ["Ta", 0.258, 0.1269, 0.7827], ["O", 0.3346, 0.0059, 0.8018], ["O", 0.0212, 0.8341, 0.9102], ["Ta", 0.522, 0.126, 0.8227], ["O", 0.8809, 0.7767, 0.8552], ["O", 0.3762, 0.6269, 0.7287], ["O", 0.7224, 0.1706, 0.7091], ["O", 0.7313, 0.8506, 0.7567], ["Sm", 0.1899, 0.6637, 0.9328], ["Ta", 0.3065, 0.3324, 0.6707], ["Ta", 0.4928, 0.0259, 0.9192], ["O", 0.9947, 0.3145, 0.7357], ["Ta", 0.5533, 0.4252, 0.7735], ["O", 0.0879, 0.9355, 0.7999], ["Ta", 0.3256, 0.3026, 0.9395], ["Ta", 0.3725, 0.8331, 0.6748], ["O", 0.3144, 0.1568, 0.9623], ["O", 0.2286, 0.218, 0.8138], ["O", 0.8516, 0.003, 0.6999], ["O", 0.1816, 0.3859, 0.8501], ["O", 0.5464, 0.698, 0.9166], ["O", 0.9815, 0.3567, 0.9003]]}, "structure_after_r2scan": {"lattice_angstrom": [[9.567, 5.524, 0.0], [-9.567, 5.524, 0.0], [0.0, 0.0, 45.701]], "sites_fractional": [["Ga", 0.003, 0.5021, 0.6125], ["Ga", 0.1767, 0.8359, 0.6139], ["Ga", 0.0021, 0.9993, 0.6128], ["Ga", 0.1654, 0.3329, 0.6106], ["Ga", 0.3351, 0.6646, 0.6148], ["Ga", 0.3331, 0.1667, 0.614], ["Ga", 0.5001, 0.5006, 0.6151], ["Ga", 0.6728, 0.8376, 0.615], ["Ga", 0.5055, 0.0017, 0.6149], ["Ga", 0.6679, 0.3336, 0.6133], ["Ga", 0.8364, 0.6688, 0.6137], ["Ga", 0.8357, 0.1664, 0.6131], ["N", 0.1705, 0.6662, 0.5997], ["N", 0.3413, 0.0061, 0.6], ["N", 0.1674, 0.1653, 0.5989], ["N", 0.3358, 0.5011, 0.5995], ["N", 0.5031, 0.8336, 0.6008], ["N", 0.5014, 0.3347, 0.6006], ["N", 0.6678, 0.6671, 0.6012], ["N", 0.8368, 0.0013, 0.5989], ["N", 0.6682, 0.1679, 0.6], ["N", 0.8344, 0.5015, 0.5995], ["N", 0.0062, 0.8314, 0.6001], ["N", 0.9993, 0.3346, 0.5992], ["Ga", 0.1677, 0.6668, 0.5572], ["Ga", 0.335, 0.0013, 0.5573], ["Ga", 0.1667, 0.1658, 0.5567], ["Ga", 0.3344, 0.5012, 0.557], ["Ga", 0.5006, 0.8334, 0.5579], ["Ga", 0.5, 0.3336, 0.5576], ["Ga", 0.6665, 0.6668, 0.5578], ["Ga", 0.8335, 0.9999, 0.5569], ["Ga", 0.6663, 0.1664, 0.5573], ["Ga", 0.8333, 0.5004, 0.557], ["Ga", 0.0011, 0.8328, 0.5573], ["Ga", 0.9993, 0.3333, 0.5566], ["N", 0.0, 0.5, 0.5431], ["N", 0.1667, 0.8333, 0.5431], ["N", 0.0, 0.0, 0.5431], ["N", 0.1667, 0.3333, 0.5431], ["N", 0.3333, 0.6667, 0.5431], ["N", 0.3333, 0.1667, 0.5431], ["N", 0.5, 0.5, 0.5431], ["N", 0.6667, 0.8333, 0.5431], ["N", 0.5, 0.0, 0.5431], ["N", 0.6667, 0.3333, 0.5431], ["N", 0.8333, 0.6667, 0.5431], ["N", 0.8333, 0.1667, 0.5431], ["Ga", 0.0, 0.5, 0.5003], ["Ga", 0.1667, 0.8333, 0.5003], ["Ga", 0.0, 0.0, 0.5003], ["Ga", 0.1667, 0.3333, 0.5003], ["Ga", 0.3333, 0.6667, 0.5003], ["Ga", 0.3333, 0.1667, 0.5003], ["Ga", 0.5, 0.5, 0.5003], ["Ga", 0.6667, 0.8333, 0.5003], ["Ga", 0.5, 0.0, 0.5003], ["Ga", 0.6667, 0.3333, 0.5003], ["Ga", 0.8333, 0.6667, 0.5003], ["Ga", 0.8333, 0.1667, 0.5003], ["N", 0.1667, 0.6667, 0.4863], ["N", 0.3333, 1.0, 0.4863], ["N", 0.1667, 0.1667, 0.4863], ["N", 0.3333, 0.5, 0.4863], ["N", 0.5, 0.8333, 0.4863], ["N", 0.5, 0.3333, 0.4863], ["N", 0.6667, 0.6667, 0.4863], ["N", 0.8333, 1.0, 0.4863], ["N", 0.6667, 0.1667, 0.4863], ["N", 0.8333, 0.5, 0.4863], ["N", 0.0, 0.8333, 0.4863], ["N", 1.0, 0.3333, 0.4863], ["Ga", 0.1667, 0.6667, 0.4434], ["Ga", 0.3333, 1.0, 0.4434], ["Ga", 0.1667, 0.1667, 0.4434], ["Ga", 0.3333, 0.5, 0.4434], ["Ga", 0.5, 0.8333, 0.4434], ["Ga", 0.5, 0.3333, 0.4434], ["Ga", 0.6667, 0.6667, 0.4434], ["Ga", 0.8333, 1.0, 0.4434], ["Ga", 0.6667, 0.1667, 0.4434], ["Ga", 0.8333, 0.5, 0.4434], ["Ga", 0.0, 0.8333, 0.4434], ["Ga", 1.0, 0.3333, 0.4434], ["N", 0.0, 0.5, 0.4294], ["N", 0.1667, 0.8333, 0.4294], ["N", 0.0, 0.0, 0.4294], ["N", 0.1667, 0.3333, 0.4294], ["N", 0.3333, 0.6667, 0.4294], ["N", 0.3333, 0.1667, 0.4294], ["N", 0.5, 0.5, 0.4294], ["N", 0.6667, 0.8333, 0.4294], ["N", 0.5, 0.0, 0.4294], ["N", 0.6667, 0.3333, 0.4294], ["N", 0.8333, 0.6667, 0.4294], ["N", 0.8333, 0.1667, 0.4294], ["Ga", 0.0, 0.5, 0.3866], ["Ga", 0.1667, 0.8333, 0.3866], ["Ga", 0.0, 0.0, 0.3866], ["Ga", 0.1667, 0.3333, 0.3866], ["Ga", 0.3333, 0.6667, 0.3866], ["Ga", 0.3333, 0.1667, 0.3866], ["Ga", 0.5, 0.5, 0.3866], ["Ga", 0.6667, 0.8333, 0.3866], ["Ga", 0.5, 0.0, 0.3866], ["Ga", 0.6667, 0.3333, 0.3866], ["Ga", 0.8333, 0.6667, 0.3866], ["Ga", 0.8333, 0.1667, 0.3866], ["N", 0.1667, 0.6667, 0.3726], ["N", 0.3333, 1.0, 0.3726], ["N", 0.1667, 0.1667, 0.3726], ["N", 0.3333, 0.5, 0.3726], ["N", 0.5, 0.8333, 0.3726], ["N", 0.5, 0.3333, 0.3726], ["N", 0.6667, 0.6667, 0.3726], ["N", 0.8333, 1.0, 0.3726], ["N", 0.6667, 0.1667, 0.3726], ["N", 0.8333, 0.5, 0.3726], ["N", 0.0, 0.8333, 0.3726], ["N", 1.0, 0.3333, 0.3726], ["H", 0.3333, 1.0, 0.3503], ["H", 0.1667, 0.1667, 0.3503], ["H", 0.3333, 0.5, 0.3503], ["H", 0.5, 0.8333, 0.3503], ["H", 0.6667, 0.6667, 0.3503], ["H", 0.6667, 0.1667, 0.3503], ["H", 0.8333, 0.5, 0.3503], ["H", 0.0, 0.8333, 0.3503], ["H", 1.0, 0.3333, 0.3503], ["Ga", 0.9975, 0.4978, 0.9974], ["Ga", 0.1633, 0.8308, 0.0017], ["Ga", 0.9963, 0.9991, 0.0013], ["Ga", 0.1674, 0.3354, 0.9999], ["Ga", 0.333, 0.6669, 0.0004], ["Ga", 0.3306, 0.1639, 0.0032], ["Ga", 0.4968, 0.4973, 0.0014], ["Ga", 0.6635, 0.8356, 0.0025], ["Ga", 0.497, 0.9979, 0.9968], ["Ga", 0.6661, 0.3312, 0.0002], ["Ga", 0.8237, 0.6649, 0.9992], ["Ga", 0.8339, 0.1677, 0.9986], ["N", 0.1608, 0.6632, 0.0139], ["N", 0.3327, 0.9976, 0.014], ["N", 0.1636, 0.1662, 0.0147], ["N", 0.3329, 0.4992, 0.0147], ["N", 0.4977, 0.8371, 0.0144], ["N", 0.4998, 0.3304, 0.0148], ["N", 0.661, 0.6656, 0.0148], ["N", 0.8338, 0.0038, 0.0146], ["N", 0.6641, 0.1635, 0.0127], ["N", 0.8322, 0.5014, 0.0129], ["N", 0.9934, 0.8291, 0.0138], ["N", 0.0008, 0.3348, 0.0133], ["Ga", 0.1652, 0.6652, 0.0564], ["Ga", 0.3343, 0.9993, 0.0568], ["Ga", 0.1659, 0.1671, 0.0571], ["Ga", 0.3332, 0.5, 0.0569], ["Ga", 0.4993, 0.8344, 0.0567], ["Ga", 0.5008, 0.3333, 0.0573], ["Ga", 0.6661, 0.6664, 0.0572], ["Ga", 0.8338, 0.0015, 0.057], ["Ga", 0.6659, 0.1654, 0.0559], ["Ga", 0.8341, 0.5008, 0.056], ["Ga", 0.9986, 0.8322, 0.0567], ["Ga", 0.0002, 0.3339, 0.0561], ["N", 0.0, 0.5, 0.0708], ["N", 0.1667, 0.8333, 0.0708], ["N", 0.0, 0.0, 0.0708], ["N", 0.1667, 0.3333, 0.0708], ["N", 0.3333, 0.6667, 0.0708], ["N", 0.3333, 0.1667, 0.0708], ["N", 0.5, 0.5, 0.0708], ["N", 0.6667, 0.8333, 0.0708], ["N", 0.5, 0.0, 0.0708], ["N", 0.6667, 0.3333, 0.0708], ["N", 0.8333, 0.6667, 0.0708], ["N", 0.8333, 0.1667, 0.0708], ["Ga", 0.0, 0.5, 0.1137], ["Ga", 0.1667, 0.8333, 0.1137], ["Ga", 0.0, 0.0, 0.1137], ["Ga", 0.1667, 0.3333, 0.1137], ["Ga", 0.3333, 0.6667, 0.1137], ["Ga", 0.3333, 0.1667, 0.1137], ["Ga", 0.5, 0.5, 0.1137], ["Ga", 0.6667, 0.8333, 0.1137], ["Ga", 0.5, 0.0, 0.1137], ["Ga", 0.6667, 0.3333, 0.1137], ["Ga", 0.8333, 0.6667, 0.1137], ["Ga", 0.8333, 0.1667, 0.1137], ["N", 0.1667, 0.6667, 0.1277], ["N", 0.3333, 1.0, 0.1277], ["N", 0.1667, 0.1667, 0.1277], ["N", 0.3333, 0.5, 0.1277], ["N", 0.5, 0.8333, 0.1277], ["N", 0.5, 0.3333, 0.1277], ["N", 0.6667, 0.6667, 0.1277], ["N", 0.8333, 1.0, 0.1277], ["N", 0.6667, 0.1667, 0.1277], ["N", 0.8333, 0.5, 0.1277], ["N", 0.0, 0.8333, 0.1277], ["N", 1.0, 0.3333, 0.1277], ["Ga", 0.1667, 0.6667, 0.1705], ["Ga", 0.3333, 1.0, 0.1705], ["Ga", 0.1667, 0.1667, 0.1705], ["Ga", 0.3333, 0.5, 0.1705], ["Ga", 0.5, 0.8333, 0.1705], ["Ga", 0.5, 0.3333, 0.1705], ["Ga", 0.6667, 0.6667, 0.1705], ["Ga", 0.8333, 1.0, 0.1705], ["Ga", 0.6667, 0.1667, 0.1705], ["Ga", 0.8333, 0.5, 0.1705], ["Ga", 0.0, 0.8333, 0.1705], ["Ga", 1.0, 0.3333, 0.1705], ["N", 0.0, 0.5, 0.1845], ["N", 0.1667, 0.8333, 0.1845], ["N", 0.0, 0.0, 0.1845], ["N", 0.1667, 0.3333, 0.1845], ["N", 0.3333, 0.6667, 0.1845], ["N", 0.3333, 0.1667, 0.1845], ["N", 0.5, 0.5, 0.1845], ["N", 0.6667, 0.8333, 0.1845], ["N", 0.5, 0.0, 0.1845], ["N", 0.6667, 0.3333, 0.1845], ["N", 0.8333, 0.6667, 0.1845], ["N", 0.8333, 0.1667, 0.1845], ["Ga", 0.0, 0.5, 0.2273], ["Ga", 0.1667, 0.8333, 0.2273], ["Ga", 0.0, 0.0, 0.2273], ["Ga", 0.1667, 0.3333, 0.2273], ["Ga", 0.3333, 0.6667, 0.2273], ["Ga", 0.3333, 0.1667, 0.2273], ["Ga", 0.5, 0.5, 0.2273], ["Ga", 0.6667, 0.8333, 0.2273], ["Ga", 0.5, 0.0, 0.2273], ["Ga", 0.6667, 0.3333, 0.2273], ["Ga", 0.8333, 0.6667, 0.2273], ["Ga", 0.8333, 0.1667, 0.2273], ["N", 0.1667, 0.6667, 0.2413], ["N", 0.3333, 1.0, 0.2413], ["N", 0.1667, 0.1667, 0.2413], ["N", 0.3333, 0.5, 0.2413], ["N", 0.5, 0.8333, 0.2413], ["N", 0.5, 0.3333, 0.2413], ["N", 0.6667, 0.6667, 0.2413], ["N", 0.8333, 1.0, 0.2413], ["N", 0.6667, 0.1667, 0.2413], ["N", 0.8333, 0.5, 0.2413], ["N", 0.0, 0.8333, 0.2413], ["N", 1.0, 0.3333, 0.2413], ["H", 0.3333, 1.0, 0.2636], ["H", 0.1667, 0.1667, 0.2636], ["H", 0.3333, 0.5, 0.2636], ["H", 0.5, 0.8333, 0.2636], ["H", 0.6667, 0.6667, 0.2636], ["H", 0.6667, 0.1667, 0.2636], ["H", 0.8333, 0.5, 0.2636], ["H", 0.0, 0.8333, 0.2636], ["H", 1.0, 0.3333, 0.2636], ["O", 0.4686, 0.0703, 0.8672], ["O", 0.694, 0.2646, 0.8255], ["O", 0.9989, 0.8205, 0.6997], ["O", 0.9891, 0.9636, 0.6517], ["Ta", 0.7202, 0.7849, 0.9309], ["O", 0.8805, 0.4027, 0.7775], ["O", 0.4695, 0.2305, 0.797], ["O", 0.9855, 0.4353, 0.8369], ["Ta", 0.6601, 0.474, 0.9343], ["Ta", 0.8382, 0.4993, 0.6724], ["Ta", 0.4478, 0.6872, 0.8787], ["O", 0.2018, 0.1497, 0.9123], ["O", 0.1376, 0.6523, 0.7441], ["Sm", 0.8508, 0.9545, 0.8589], ["Ta", 0.847, 0.4488, 0.8162], ["O", 0.5708, 0.5658, 0.751], ["O", 0.3471, 0.2878, 0.7589], ["O", 0.1942, 0.8814, 0.8573], ["O", 0.7089, 0.8589, 0.6545], ["O", 0.2141, 0.4586, 0.7735], ["O", 0.821, 0.1554, 0.6526], ["O", 0.4535, 0.464, 0.8056], ["O", 0.4286, 0.8395, 0.904], ["O", 0.8074, 0.464, 0.9132], ["Ta", 0.8589, 0.8493, 0.6797], ["O", 0.0919, 0.0556, 0.8624], ["O", 0.818, 0.9347, 0.9074], ["O", 0.4895, 0.008, 0.9557], ["O", 0.4486, 0.5242, 0.8646], ["O", 0.3085, 0.0061, 0.9126], ["O", 0.252, 0.5419, 0.9025], ["O", 0.642, 0.3299, 0.7495], ["Ta", 0.15, 0.3008, 0.7465], ["O", 0.5487, 0.8601, 0.7015], ["O", 0.2489, 0.7372, 0.7973], ["O", 0.249, 0.8514, 0.6506], ["O", 0.7357, 0.6344, 0.9054], ["O", 0.2036, 0.3381, 0.96], ["O", 0.988, 0.5122, 0.653], ["Ta", 0.1081, 0.8108, 0.7312], ["O", 0.2864, 0.6544, 0.8539], ["O", 0.4848, 0.797, 0.7674], ["Ta", 0.8538, 0.3214, 0.9302], ["Ta", 0.2495, 0.0639, 0.8744], ["O", 0.7842, 0.9345, 0.8096], ["O", 0.6803, 0.1694, 0.9118], ["O", 0.0471, 0.618, 0.883], ["O", 0.1638, 0.3275, 0.6507], ["O", 0.4918, 0.3557, 0.9138], ["O", 0.7858, 0.4981, 0.8543], ["O", 0.3806, 0.2364, 0.8563], ["O", 0.8539, 0.453, 0.7109], ["O", 0.6875, 0.7073, 0.7018], ["O", 0.1642, 0.8431, 0.9609], ["Ta", 0.1269, 0.9623, 0.9371], ["O", 0.8514, 0.2009, 0.9593], ["O", 0.3404, 0.6659, 0.6556], ["O", 0.731, 0.1216, 0.765], ["Ta", 0.8827, 0.6396, 0.8799], ["O", 0.6837, 0.8591, 0.9635], ["Sm", 0.843, 0.7588, 0.7917], ["Ta", 0.1228, 0.4909, 0.8694], ["O", 0.7675, 0.6521, 0.959], ["O", 0.9761, 0.6572, 0.8146], ["O", 0.0862, 0.1291, 0.7629], ["O", 0.557, 0.986, 0.8133], ["O", 0.3157, 0.18, 0.6544], ["O", 0.4651, 0.4765, 0.6554], ["Ta", 0.6626, 0.9516, 0.7834], ["O", 0.2187, 0.9796, 0.7499], ["O", 0.3282, 0.6711, 0.9621], ["O", 0.4923, 0.4523, 0.9616], ["O", 0.9539, 0.7345, 0.755], ["O", 0.2742, 0.832, 0.7075], ["Ta", 0.1562, 0.8177, 0.8182], ["O", 0.6858, 0.3483, 0.9594], ["O", 0.716, 0.5119, 0.7961], ["O", 0.8292, 0.659, 0.6558], ["Ta", 0.5738, 0.7234, 0.73], ["O", 0.2382, 0.3117, 0.7097], ["Ta", 0.343, 0.372, 0.8376], ["O", 0.5328, 0.9907, 0.6562], ["Ta", 0.2804, 0.6475, 0.7634], ["O", 0.0023, 0.9811, 0.961], ["O", 0.6047, 0.8217, 0.861], ["O", 0.6889, 0.3548, 0.6541], ["Ta", 0.8001, 0.3024, 0.7418], ["O", 0.9904, 0.4893, 0.9564], ["Ta", 0.7134, 0.033, 0.6821], ["Ta", 0.2535, 0.116, 0.7834], ["O", 0.3219, 0.0046, 0.8085], ["O", 0.0205, 0.8302, 0.9102], ["Ta", 0.5109, 0.116, 0.8273], ["O", 0.8796, 0.7724, 0.8541], ["O", 0.3705, 0.619, 0.7284], ["O", 0.72, 0.1636, 0.7087], ["O", 0.7239, 0.8491, 0.756], ["Sm", 0.1885, 0.6685, 0.9316], ["Ta", 0.3044, 0.3267, 0.6709], ["Ta", 0.4925, 0.0211, 0.9151], ["O", 0.9876, 0.3027, 0.7365], ["Ta", 0.5478, 0.4085, 0.7729], ["O", 0.078, 0.9205, 0.8008], ["Ta", 0.325, 0.3019, 0.9392], ["Ta", 0.3706, 0.827, 0.6752], ["O", 0.3109, 0.1547, 0.9621], ["O", 0.2178, 0.2084, 0.8128], ["O", 0.8497, 0.9952, 0.6999], ["O", 0.1788, 0.3703, 0.8508], ["O", 0.5414, 0.6874, 0.9164], ["O", 0.9804, 0.3512, 0.9008]]}, "definitions": "The barrier for holes is the channel's valence edge less the insulator's, and that for electrons is the insulator's conduction edge less the channel's. By our own rule, the glass's valence edge passes over one filled level for every 20 anions, which in oxides usually puts it 0.2 to 0.7 eV under the highest, and with nitrogen can put it further. Its conduction edge passes over up to as many empty levels that are spread over fewer than ten atoms.", "run_times": ["r²SCAN and HSE06 on the channel's crystal in our DFT code (4 atoms): 11 s on 16 vCPUs (Intel Xeon).", "melt, quench and vibrations of the glass with PET-MAD, 6 runs (102 atoms): 1,715 to 2,418 s each on 4 vCPUs (AMD EPYC).", "r²SCAN relaxation of the glass in our DFT code, 6 runs (102 atoms): 250 to 516 s each on 16 vCPUs (AMD EPYC, Intel Xeon).", "levels of the glass in our DFT code, once with HSE06 and twice with dielectric-dependent PBE0, 6 runs (102 atoms): 305 to 469 s each on 16 vCPUs (AMD EPYC, Intel Xeon).", "melt and quench of the insulator on the channel with PET-MAD, 10 runs (279 atoms): 1,454 to 2,737 s each on 16 vCPUs (AMD EPYC).", "r²SCAN relaxation of the stack in our DFT code, 10 runs (369 atoms): 457 to 1,137 s each on 16 vCPUs (Intel Xeon)."]}